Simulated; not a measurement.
{"formula": "AgCuZrSe3", "space_group": "Cmcm", "property": "band gap", "method": {"name": "HSE06, without phonons or spin–orbit coupling, but for the values that name the coupling", "program": "dft", "known_error": "In our tests on nine compounds of Cu with an early transition metal, HSE06 was usually too wide, by 0.3 eV on average, and in two such oxides of Ag it was within 0.25."}, "notes": ["Coordinates of k are in the reciprocal axes of the conventional cell."], "values": {"band_gap_eV": 0.85, "gap_type": "indirect", "valence_top_at": "zone-boundary point k = (0, 1, 0)", "conduction_bottom_at": "Γ", "least_direct_gap_eV": 0.9, "least_direct_gap_at": "zone-boundary point k = (0, 1, 0)", "band_gap_with_spin_orbit_eV": 0.83}, "structure": {"cell": {"a": 3.8, "b": 12.958, "c": 10.187}, "sites": [["Ag", "4c", 0, 0.2264, 0.25], ["Cu", "4c", 0, 0.532, 0.25], ["Zr", "4a", 0, 0, 0], ["Se", "4c", 0, 0.911, 0.25], ["Se", "8f", 0, 0.36, 0.5585]], "relaxed_in": "r²SCAN", "starting_structure": "a calculated one from the Open Quantum Materials Database"}, "ground_state": {"method": "r²SCAN", "program": "dft", "energy_above_hull_meV_per_atom": 47, "band_gap_eV": 0.39, "magnetic_order": "none"}, "notes_on_the_results": {"notes": ["The gap with spin–orbit coupling is HSE06's, less the 0.02 eV that the coupling takes from the gap in r²SCAN on this structure."]}, "run_times": {"this_property": ["HSE06 single point with band energies (12 atoms, 96 k-points, bands at 1 k-point): 46 s on 16 vCPUs (AMD EPYC).", "HSE06 single point (12 atoms, 96 k-points): 64 s on 16 vCPUs (AMD EPYC).", "r²SCAN+SOC single point with band energies (12 atoms, 80 k-points, with a search for the band edges over many further k-points): 22 s on 16 vCPUs (AMD EPYC).", "Together these used 35 vCPU-minutes.", "Of these, the runs added for a study of the band edges with spin–orbit coupling (methods run: r²SCAN+SOC) used 5.9 vCPU-minutes.", "A calculation may also rest on runs that weren't added for it."]}}